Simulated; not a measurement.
{"formula": "EuRu2Si2", "space_group": "I4/mmm", "property": "Bader charges", "method": {"name": "r²SCAN, with Bader's analysis of the density", "program": "our DFT code", "known_error": "In our tests on over 100 crystals, our DFT code's and VASP's mean charges of an element differed by 0.01 e in the median, and by about 0.3 e at most, in perchlorates, where our DFT code's match a calculation with all the electrons."}, "notes": ["A Bader charge is not an oxidation state: in a salt it's usually smaller, and in an alloy it also counts how the atoms share the space.", "Our own script averages the atoms' charges, and gives any maximum of the density on a bond between two like atoms of a non-metal or metalloid to those atoms.", "Electrons between the atoms, as in an electride, count as an atom's unless the density has a maximum there.", "The remaining notes are on the crystal's structure and ground state.", "r²SCAN puts Eu's filled 4f levels too high, which narrows the gap of a compound of divalent Eu or closes it, and its volume can be 5% too small. It also binds trivalent Eu too weakly, by about 0.6 eV for each Eu atom beyond its usual error, in our test against measurement.", "r²SCAN can choose the wrong magnetic order in a metal."], "values": {"mean_charges_e": {"Eu": 1.43, "Ru": -1.01, "Si": 0.3}, "mean_basin_volumes_Å3": {"Eu": 18.0, "Ru": 19.7, "Si": 14.8}}, "structure": {"cell": {"a": 4.206, "c": 9.829}, "sites": [["Eu", "2a", 0, 0, 0], ["Ru", "4d", 0, 0.5, 0.25], ["Si", "4e", 0, 0, 0.3604]], "relaxed_in": "r²SCAN", "starting_structure": "a calculated one from the Materials Project"}, "ground_state": {"method": "r²SCAN", "program": "our DFT code", "energy_above_hull_meV_per_atom": 0, "magnetic_order": "ferromagnetic"}, "run_times": {"this_property": ["Our DFT code, r²SCAN single point with Bader charges (5 atoms, 1,125 k-points, spin-polarised): 58 s on 4 vCPUs (AMD EPYC)."]}}